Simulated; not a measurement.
{"formula": "SrHF", "space_group": "P4/nmm", "property": "Bader charges", "method": {"name": "r²SCAN, with Bader's analysis of the density", "program": "our DFT code", "known_error": "In our tests on over 100 crystals, our DFT code's and VASP's mean charges of an element differed by 0.01 e in the median, and by about 0.3 e at most, in perchlorates, where our DFT code's match a calculation with all the electrons."}, "notes": ["A Bader charge is not an oxidation state: in a salt it's usually smaller, and in an alloy it also counts how the atoms share the space.", "Our own script averages the atoms' charges, and gives any maximum of the density on a bond between two like atoms of a non-metal or metalloid to those atoms.", "The remaining notes are on the crystal's structure and ground state.", "The gap in r²SCAN is typically 20 to 30% too narrow, by our tests."], "values": {"mean_charges_e": {"Sr": 1.63, "H": -0.76, "F": -0.87}, "mean_basin_volumes_Å3": {"Sr": 18.1, "H": 15.0, "F": 16.2}}, "structure": {"origin_choice": 2, "cell": {"a": 4.118, "c": 5.818}, "sites": [["Sr", "2c", 0.25, 0.25, 0.2546], ["H", "2a", 0.75, 0.25, 0], ["F", "2b", 0.75, 0.25, 0.5]], "relaxed_in": "r²SCAN", "starting_structure": "a calculated one, made by putting other elements into a structure from the Materials Project or the Crystallography Open Database and relaxing it with the learned potential PET-OMat"}, "ground_state": {"method": "r²SCAN", "program": "our DFT code", "energy_above_hull_meV_per_atom": 15, "magnetic_order": "none"}, "run_times": {"this_property": ["Our DFT code, r²SCAN single point with Bader charges (6 atoms, 392 k-points): 8 s on 4 vCPUs (Intel Xeon)."]}}